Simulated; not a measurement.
{"formula": "Mg3H5F", "space_group": "P2/m", "property": "relaxed structure and formation energy", "method": {"name": "r²SCAN", "program": "dft", "known_error": "On compounds other than oxides and halides in our tests, it missed measured formation enthalpies by 0.06 eV per atom and volumes by 1.6% on average. Its competing phases and elements may have used any of our builds. Put on one zero, their energies agreed within 0.13 meV per atom in nine of ten, but about one magnetic run in fifty ended in another state."}, "notes": ["A learned potential took the relaxation's first steps, and DFT finished it. No distortion of lower symmetry was looked for, except any that an order of spins or orbitals brings, so the crystal may be unstable against one.", "The hull is built from a list of measured and predicted phases of these elements, in the same method. Most of those were relaxed by a learned potential and then loosely by DFT, which in a few left the potential's cell as it was.", "The formation energy leaves out zero-point energy, which matters with so much hydrogen.", "A label such as Mg1 counts that element's sites, in the structure's order.", "The formation energy is relative to hcp Mg, H₂ molecules and F₂ molecules.", "Our list of phases has no other structure of this formula, so none was compared.", "The gap in r²SCAN is typically 20 to 30% too narrow, by our tests."], "structure": {"cell": {"a": 4.519, "b": 3.006, "c": 13.54, "beta": 90.68}, "sites": [["Mg", "1a", 0, 0, 0], ["Mg", "1h", 0.5, 0.5, 0.5], ["Mg", "2m", 0.0069, 0, 0.6653], ["Mg", "2n", 0.494, 0.5, 0.8355], ["H", "2m", 0.2977, 0, 0.4371], ["H", "2m", 0.3024, 0, 0.7694], ["H", "2m", 0.3134, 0, 0.0982], ["H", "2n", 0.1879, 0.5, 0.9338], ["H", "2n", 0.2035, 0.5, 0.6018], ["F", "2n", 0.1983, 0.5, 0.2677]], "relaxed_in": "r²SCAN", "before_relaxation": {"source": "a calculated one from the Alexandria database", "space_group": "P2/m", "cell": {"a": 4.554, "b": 3.03, "c": 13.641, "beta": 90.84}, "sites": [["Mg", "1a", 0, 0, 0], ["Mg", "1h", 0.5, 0.5, 0.5], ["Mg", "2m", 0.0097, 0, 0.6651], ["Mg", "2n", 0.4935, 0.5, 0.8362], ["H", "2m", 0.2933, 0, 0.4382], ["H", "2m", 0.303, 0, 0.7695], ["H", "2m", 0.315, 0, 0.0973], ["H", "2n", 0.1867, 0.5, 0.9336], ["H", "2n", 0.2066, 0.5, 0.6021], ["F", "2n", 0.1985, 0.5, 0.2679]]}}, "values": {"formation_energy_eV_per_atom": -0.849, "energy_above_hull_meV_per_atom": 11, "cohesive_energy_eV_per_atom": 2.81, "band_gap_eV": 4.65, "gap_is_direct": false, "least_direct_gap_eV": 5.37, "density_g_per_cm3": 1.75, "volume_Å3_per_atom": 10.22, "magnetic_order": "none", "dimensions_of_bonding": 3, "is_polar": false, "nearest_neighbours_Å": {"Mg–H": 1.93, "Mg–F": 1.98}, "neighbours": {"Mg1 and Mg2": "6 H at 1.93 to 1.95 Å [MgH₆ octahedron, angles 79 to 101°]", "Mg3": "4 H (1 at 1.93, 1 at 1.94 and 2 at 1.95 Å) and 2 F at 1.99 Å (F–Mg–F 98°) [MgH₄F₂ octahedron, angles 81 to 101°]", "Mg4": "5 H (1 at 1.93 and 4 at 1.95 Å) and 1 F at 1.98 Å [MgH₅F octahedron, angles 79 to 101°]", "H1, H2, H3, H4 and H5": "3 Mg at 1.93 to 1.95 Å", "F": "3 Mg (1 at 1.98 and 2 at 1.99 Å)"}, "shortest_distances_of_other_pairs_Å": {"Mg–Mg": 3.01}, "lowest_mixture_of_other_formulas": [{"formula": "MgH2", "space_group": "P4_2/mnm", "share_of_atoms": 0.833, "formation_energy_eV_per_atom": -0.265, "structure_is_from": "the Materials Project"}, {"formula": "MgF2", "space_group": "P4_2/mnm", "share_of_atoms": 0.167, "formation_energy_eV_per_atom": -3.835, "structure_is_from": "the Materials Project"}], "energy_above_that_mixture_meV_per_atom": 11}, "notes_on_the_results": {"notes": ["Through their 6 H, Mg1 and Mg2 each share edges with 2 Mg, and corners with 8 Mg (Mg–H–Mg 130°). Through its 4 H and 2 F, Mg3 shares edges with 2 Mg, and corners with 8 Mg (Mg–H/F–Mg 129 to 131°). Through its 5 H and 1 F, Mg4 shares edges with 2 Mg, and corners with 8 Mg (Mg–H/F–Mg 129 to 131°).", "The relaxed crystal is itself among the listed phases, one from Alexandria.", "No moments survive from a start with parallel spins.", "The band gap is indirect, from a point near k = (0, 0.1, 0.5) to the zone-boundary point k = (0.5, 0.5, 0). The least direct gap lies at a point near k = (0.36, 0.5, 0). Here k is in the reciprocal axes of the conventional cell."]}, "run_times": {"relaxation_and_ground_state": ["The learned potential PET-MAD, first guess at the structure, which DFT may not use (18 atoms): 13 s on 4 vCPUs (AMD EPYC).", "r²SCAN single point (18 atoms, 48 k-points, spin-polarised): 22 s on 4 vCPUs (Intel Xeon).", "r²SCAN single point (18 atoms, 192 k-points): 13 s on 16 vCPUs (Intel Xeon).", "r²SCAN relaxation (18 atoms, 48 k-points, 5 steps): 6 s on 16 vCPUs (Intel Xeon).", "r²SCAN single point with band energies (18 atoms, 48 k-points, bands at 99 k-points): 10 s on 16 vCPUs (Intel Xeon).", "r²SCAN single point with band energies (18 atoms, 48 k-points, bands at 40 k-points): 10 s on 4 vCPUs (Intel Xeon).", "Together these used 11 vCPU-minutes."]}}